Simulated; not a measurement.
{"formula": "La2NSe", "space_group": "R3m", "property": "Bader charges", "method": {"name": "r²SCAN, with Bader's analysis of the density", "program": "our DFT code", "known_error": "In our tests on over 100 crystals, our DFT code's and VASP's mean charges of an element differed by 0.01 e in the median, and by about 0.3 e at most, in perchlorates, where our DFT code's match a calculation with all the electrons."}, "notes": ["Sites are numbered by element in the order of the structure's list, and are given only where an element's atoms differ by 0.05 e or more.", "A Bader charge is not an oxidation state: in a salt it's usually smaller, and in an alloy it also counts how the atoms share the space.", "Our own script averages the atoms' charges, and gives any maximum of the density on a bond between two like atoms of a non-metal or metalloid to those atoms.", "Electrons between the atoms, as in an electride, count as an atom's unless the density has a maximum there.", "The remaining notes are on the crystal's structure and ground state.", "r²SCAN can give a metal moments that are too large, or that the real one lacks, and can choose the wrong order."], "caution": "The crystal's structure or ground state is in some doubt; see the notes after the results.", "structure": {"cell": {"a": 3.91, "c": 21.151}, "sites": [["La", "3a", 0, 0, 0], ["La", "3a", 0, 0, 0.2004], ["N", "3a", 0, 0, 0.5925], ["Se", "3a", 0, 0, 0.7661]], "relaxed_in": "r²SCAN", "starting_structure": "a calculated one from the Alexandria database"}, "values": {"mean_charges_e": {"La": 1.57, "N": -1.84, "Se": -1.3}, "charges_of_unlike_sites_e": {"La1": 1.46, "La2": 1.68}, "mean_basin_volumes_Å3": {"La": 22.6, "N": 17.3, "Se": 30.9}}, "ground_state": {"method": "r²SCAN", "program": "our DFT code", "energy_above_hull_meV_per_atom": 65, "magnetic_order": "ferromagnetic", "kind_of_order_is_decided_in_this_method": false}, "notes_on_the_results": {"notes": ["The remaining notes are on the crystal's structure and ground state.", "Another structure of this formula, one from Alexandria in space group R-3m, lies 48 meV per atom below the crystal.", "The magnetic order is undecided, since the lowest states are too close to rank with confidence."]}, "run_times": {"this_property": ["Our DFT code, r²SCAN single point with Bader charges (4 atoms, 2,704 k-points, spin-polarised): 35 s on 16 vCPUs (AMD EPYC)."]}}